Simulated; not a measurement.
{"formula": "Hf2Be17", "space_group": "R-3m", "property": "orbital make-up of the electronic states", "method": {"name": "r²SCAN, with Löwdin's projections of the states", "program": "our DFT code", "known_error": "In our tests on 61 crystals, our DFT code and VASP agreed within 0.05 eV on a centre and 1 point on a share nine times in ten, but another choice of orbitals often changes a share by 10 to 60% of itself, and typically moves a centre by 0.1 eV, or by 0.3 for an early metal's d and 0.7 for a metal's p."}, "notes": ["Our DFT code projects the states on free atoms' orbitals, made orthogonal by Löwdin's method, and our own script averages over energy, so counts and shares are approximate.", "A shell's centre is the mean energy of the middle 80% of its filled states, over all its element's atoms, and its marks are the means around their 10% and 90% points. Its count includes its share of the bonds, so a formally empty shell has one too.", "Energies are from the Fermi level, and states are counted down to −17 eV. A shell may have gaps between its marks, so its centre is a mean and needn't be a level. Weight in a distant band can pull a mark far out, and the centre too.", "Densities of states are of both spins, and are converged to about 5%, except beside narrow peaks and in dips. Those at the Fermi level are averaged over about 0.1 eV, so beside a steep edge they take in its tail.", "These states are calculated without spin–orbit coupling, which would split Hf 5d."], "caution": "Some of these results are doubtful; see the notes after them.", "values": {"filled_shells": {"Hf 5d": {"electrons_per_atom": 2.9, "centre_eV": -2.4, "lower_mark_eV": -5.8, "upper_mark_eV": -0.6}}, "states_at_the_fermi_level_per_eV_per_atom": 0.16, "mean_states_per_eV_per_atom_in_ranges_from_the_fermi_level": {"−1.5 to 0 eV": 0.22, "−0.3 to 0 eV": 0.16, "0 to 0.3 eV": 0.14, "0 to 1.5 eV": 0.14}, "shares_at_the_fermi_level_percent": {"Hf 5d": 29, "the rest": 71}, "states_at_the_fermi_level_per_eV_per_atom_of_its_element": {"Hf 5d": 0.44}}, "structure": {"cell": {"a": 7.466, "c": 10.897}, "sites": [["Hf", "6c", 0, 0, 0.3378], ["Be", "6c", 0, 0, 0.0969], ["Be", "9d", 0.5, 0, 0.5], ["Be", "18f", 0.2886, 0, 0], ["Be", "18h", 0.1656, 0.8344, 0.4906]], "relaxed_in": "r²SCAN", "starting_structure": "a calculated one from the Materials Project"}, "ground_state": {"method": "r²SCAN", "program": "our DFT code", "energy_above_hull_meV_per_atom": 0, "magnetic_order": "none"}, "notes_on_the_results": {"notes": ["Within 1.5 eV of the Fermi level the density of states, per eV and atom and averaged over about 0.1 eV, is highest (0.37) at −1.25 eV. Within 1.5 eV of the Fermi level it is lowest (0.10) at +1.25 eV.", "The rest of the states lies in shells that aren't named, such as most elements' outer s, or in no orbital, as between the atoms. At the Fermi level it is so large that the named shells are a poor description. Most metals' empty p shells aren't projected on, so their neighbours' counts and shares take in part of that weight."]}, "run_times": {"this_property": ["Our DFT code, r²SCAN single point with density of states (19 atoms, 7×7×7 k-mesh, 12×12×12 k-mesh for the density of states): 19 s on 16 vCPUs (AMD EPYC)."]}}